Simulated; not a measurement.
{"formula": "Y3RhIn3Ge2", "space_group": "P-62m", "property": "electric field gradients and quadrupole couplings", "method": {"name": "r²SCAN", "program": "dft", "known_error": "In our tests on 74 crystals, 83 quadrupole couplings of various elements lay typically 10% from the measured ones, and within 25% four times in five, though small ones can be far off."}, "notes": ["The gradients are for atoms at rest. Vzz is the tensor's principal value of largest size. A coupling is the size of eQVzz/h, for the isotope's tabulated quadrupole moment Q (Stone, IAEA, INDC(NDS)-0833, 2021).", "Spin–orbit coupling is left out, which can move the gradients at and beside In. In our tests it moved some heavy elements' by next to nothing, and Bi's in Bi₂Se₃ by over half."], "caution": "Some of these results are doubtful; see the notes after them.", "structure": {"cell": {"a": 7.268, "c": 4.306}, "sites": [["Y", "3f", 0.4066, 0, 0], ["Rh", "1a", 0, 0, 0], ["In", "3g", 0.7576, 0, 0.5], ["Ge", "2d", "1/3", "2/3", 0.5]], "relaxed_in": "r²SCAN", "starting_structure": "a calculated one from the Open Quantum Materials Database"}, "values": {"sites": {"Y": {"Vzz_1e21_V_per_m2": 2.45, "asymmetry": 0.5}, "Rh": {"Vzz_1e21_V_per_m2": 3.83, "asymmetry": 0.0}, "In": {"Vzz_1e21_V_per_m2": -15.7, "asymmetry": 0.27, "Vzz_axis": "along c", "isotope": "115In", "quadrupole_coupling_size_MHz": 293, "highest_NQR_line_MHz": 48.5}, "Ge": {"Vzz_1e21_V_per_m2": -9.63, "asymmetry": 0.0, "isotope": "73Ge", "quadrupole_coupling_size_MHz": 45.6, "highest_NQR_line_MHz": 7.61}}}, "ground_state": {"method": "r²SCAN", "program": "dft", "energy_above_hull_meV_per_atom": 0, "magnetic_order": "none"}, "notes_on_the_results": {"notes": ["By Löwdin's projections, In's p orbital along the axis of Vzz holds 0.92 electrons, and the two across it 0.66 each on average. These counts move charge from anions to cations, so they compare only between sites with like neighbours, and to about 0.03 electron. In our tests such counts followed large changes of a gradient, but not always those of about 10%.", "At Y, Rh and Ge, a coarser mesh of k-points may change the gradient by up to a quarter, or by 0.04 × 10²¹ V/m² where it is small."]}, "run_times": {"this_property": ["r²SCAN single point with electric field gradients (9 atoms, 2,736 k-points): 22 s on 16 vCPUs (AMD EPYC).", "r²SCAN single point with electric field gradients (9 atoms, 1,215 k-points): 39 s on 4 vCPUs (AMD EPYC).", "r²SCAN single point (9 atoms, 588 k-points): 34 s on 4 vCPUs (AMD EPYC).", "Together these used 11 vCPU-minutes."]}}